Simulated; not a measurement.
{"formula": "La2CuZn3Ga4", "space_group": "P-4m2", "property": "electric field gradients and quadrupole couplings", "method": {"name": "r²SCAN", "program": "dft", "known_error": "In our tests on 74 crystals, 83 quadrupole couplings of various elements lay typically 10% from the measured ones, and within 25% four times in five, though small ones can be far off."}, "notes": ["The gradients are for atoms at rest. Vzz is the tensor's principal value of largest size. A coupling is the size of eQVzz/h, for the isotope's tabulated quadrupole moment Q (Stone, IAEA, INDC(NDS)-0833, 2021). A site's number counts its element's sites in the structure's order."], "values": {"sites": {"La": {"Vzz_1e21_V_per_m2": 5.27, "asymmetry": 0.36, "isotope": "139La", "quadrupole_coupling_size_MHz": 26.3, "highest_NQR_line_MHz": 5.55}, "Cu": {"Vzz_1e21_V_per_m2": -1.57, "asymmetry": 0.0, "Vzz_axis": "along c", "isotope": "63Cu", "quadrupole_coupling_size_MHz": 8.37, "highest_NQR_line_MHz": 4.18}, "Zn1": {"Vzz_1e21_V_per_m2": -2.41, "asymmetry": 0.0, "isotope": "67Zn", "quadrupole_coupling_size_MHz": 7.11, "highest_NQR_line_MHz": 2.13}, "Zn2": {"Vzz_1e21_V_per_m2": 0.11, "asymmetry": 0.03, "isotope": "67Zn", "quadrupole_coupling_size_MHz": 0.321, "highest_NQR_line_MHz": 0.096}, "Ga1": {"Vzz_1e21_V_per_m2": -7.71, "asymmetry": 0.0, "isotope": "69Ga", "quadrupole_coupling_size_MHz": 31.9, "highest_NQR_line_MHz": 15.9}, "Ga2": {"Vzz_1e21_V_per_m2": -7.33, "asymmetry": 0.0, "isotope": "69Ga", "quadrupole_coupling_size_MHz": 30.3, "highest_NQR_line_MHz": 15.2}, "Ga3": {"Vzz_1e21_V_per_m2": 1.98, "asymmetry": 0.22, "isotope": "69Ga", "quadrupole_coupling_size_MHz": 8.2, "highest_NQR_line_MHz": 4.13}}}, "structure": {"cell": {"a": 4.292, "c": 10.424}, "sites": [["La", "2g", 0, 0.5, 0.2444], ["Cu", "1a", 0, 0, 0], ["Zn", "1b", 0.5, 0.5, 0], ["Zn", "2g", 0, 0.5, 0.6365], ["Ga", "1c", 0.5, 0.5, 0.5], ["Ga", "1d", 0, 0, 0.5], ["Ga", "2g", 0, 0.5, 0.8758]], "relaxed_in": "r²SCAN", "starting_structure": "a calculated one from the Alexandria database"}, "ground_state": {"method": "r²SCAN", "program": "dft", "energy_above_hull_meV_per_atom": 22, "magnetic_order": "none"}, "notes_on_the_results": {"notes": ["By Löwdin's projections, Cu's d orbitals hold 9.70 electrons, and dxy + dx²−y² − (dxz + dyz)/2 − dz² is +0.01, with z along the axis of Vzz. These counts move charge from anions to cations, so they compare only between sites with like neighbours, and to about 0.03 electron. A positive imbalance makes Vzz more positive, but uneven p orbitals, which aren't counted, often outweigh it.", "At La, Zn1, Zn2, Ga1, Ga2 and Ga3, a coarser mesh of k-points may change the gradient by up to a quarter, or by 0.04 × 10²¹ V/m² where it is small."]}, "run_times": {"this_property": ["r²SCAN single point with electric field gradients (10 atoms, 2,000 k-points): 34 s on 16 vCPUs (AMD EPYC).", "r²SCAN single point with electric field gradients (10 atoms, 968 k-points): 70 s on 4 vCPUs (AMD EPYC).", "r²SCAN single point (10 atoms, 432 k-points): 43 s on 4 vCPUs (AMD EPYC).", "Together these used 17 vCPU-minutes."]}}